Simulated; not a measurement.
{"formula": "RuTaO4", "space_group": "I4_1md", "property": "phonon-limited electrical resistivity", "method": {"name": "An attempt at harmonic phonons and their coupling to each spin's electrons by linear response in PBEsol, without spin–orbit coupling, and then at the Boltzmann equation with the spins held as they came out, whose result our own script scales to the converged plasma energies", "program": "dft"}, "notes": ["Magnons and disorder of the spins are left out. They add to the resistivity and mix the two spins' currents, the more so the nearer the ordering temperature is, which isn't calculated here. Spin–orbit coupling, which mixes the spins, is left out too, and may matter with Ta.", "These numbers are for spins that are held in order, which can itself make directions differ. If the real crystal orders only below 300 K, or not at all, then at 300 K its current isn't polarised, and any disordered moments may scatter more than the phonons do.", "It's in PBEsol since we don't run r²SCAN's linear response on magnets.", "The remaining notes are on the crystal's structure and ground state.", "Without a U, r²SCAN can turn an insulating oxide or halide with moments into a metal.", "The magnetic orders were compared without spin–orbit coupling, which is strong on Ru, and can change which is lowest.", "r²SCAN can give a metal moments that are too large, or that the real one lacks, and can choose the wrong order."], "caution": "Some of these results are doubtful; see the notes after them.", "structure": {"cell": {"a": 6.762, "c": 5.887}, "sites": [["Ru", "4a", 0, 0, 0], ["Ta", "4a", 0, 0, 0.4779], ["O", "8b", 0, 0.2011, 0.7364], ["O", "8b", 0, 0.2097, 0.2547]], "relaxed_in": "r²SCAN", "starting_structure": "a calculated one from the Alexandria database"}, "values": {"resistivity_300K_microohm_cm": null}, "ground_state": {"method": "r²SCAN", "program": "dft", "energy_above_hull_meV_per_atom": 33, "magnetic_order": "ferromagnetic", "kind_of_order_is_decided_in_this_method": false}, "notes_on_the_results": {"notes": ["No value is given. Its moments change by 28% with the smearing and k-points of the linear response, so they are too fragile for it.", "The run's numbers follow all the same. They may be far off.", "The DFT code relaxed the crystal again in PBEsol, starting from the ground state's magnetic order, where its volume is 1.6% smaller and its cell's proportions change by 3%. The moments within its atoms' spheres are 28% below the ground state's, and its net moment is 0.74 μB per formula unit, against the ground state's 1.00. Linear response gave its harmonic phonons and their coupling to each spin's electrons, on a mesh that stands for a supercell 11 Å wide.", "With the spins held as they came out, the Boltzmann equation gives a perfect crystal 99.4 μΩ cm from phonons at 300 K, as the inverse of its mean conductivity. It is 77.7 in the plane of a and b, and 225 along c. The mean free path, weighted by the current, is 4.11 nm.", "Carriers, in PBEsol: those of the majority spin have a plasma energy of 1.27 eV and 0.38 states per eV per atom, with λ = 0.69 and λ_tr = 0.69. Those of the minority have a plasma energy of 1.34 eV and 0.14 states per eV per atom, with λ = 0.22 and λ_tr = 0.25. λ_tr counts each collision by how much it turns the current.", "By Ziman's formula, each spin's conductivity goes as its plasma energy squared over λ_tr. If only phonons scatter, and no collision flips a spin, the current's spin polarisation is then −51% in the mean over directions, and runs from −56% to −20% with the direction.", "By Drude's formula, the resistivity is scaled from the plasma energies on the Fermi surface's mesh to the converged ones. On half as many points along each axis of that mesh, it differs by up to 4%. For a spin that carries much of the current, the density of states on the mesh for the Fermi surface is 5% above the converged one, so λ is probably about as much too high. The phonons' own mesh wasn't refined.", "The remaining notes are on the crystal's structure and ground state.", "The magnetic order is undecided, since the lowest states are too close to rank with confidence.", "The gap depends on the order: in r²SCAN and on the same k-points, another state, with opposed spins and no net moment, has a gap of 0.33 eV."], "on_the_method": {"known_error": "It leaves out magnons and disorder of the spins, and in our tests it gave 0.24 to 0.79 times the measured resistivities of seven magnets that are ordered at 300 K, and Fe's current a polarisation of 21%, against 77% measured in a film (arXiv:2412.20531). Those runs had passed the checks that this one failed."}}, "run_times": {"this_property": ["PBEsol single point, 2 runs (12 atoms, spin-polarised): 14 s (4×4×4 k-mesh) and 31 s (9×9×9 k-mesh) on 4 vCPUs (Intel Xeon).", "PBEsol relaxation (12 atoms, 7×7×7 k-mesh, spin-polarised, 7 steps): 9 s on 16 vCPUs (AMD EPYC).", "PBEsol DFPT electron–phonon coupling with its ground state and Boltzmann resistivity (12 atoms, 6×6×6 k-mesh, 2×2×2 q-mesh, 16×16×16 fine k- and q-mesh, spin-polarised): 24 min on 60 vCPUs (Intel Xeon).", "Together these used 24 vCPU-hours."]}}